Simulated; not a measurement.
{"formula": "La3Ni4Al4", "space_group": "I-43m", "property": "plasma frequency and Fermi velocity", "method": {"name": "r²SCAN", "program": "The DFT code and BoltzTraP2 26.3.1", "known_error": "In our tests on 28 metals, its plasma frequencies missed the measured ones by 13% in the median and were mostly too high, most of all in the magnets Fe and FeSn, at 1.7 and 2.6 times the measured."}, "notes": ["BoltzTraP2 interpolated the bands from 256 irreducible k-points. The sums over the Fermi surface are at 300 K, without spin–orbit coupling. The plasma frequency is Drude's, unscreened. All electrons are taken to have one mean free path λ, which isn't calculated. Correlations that make electrons heavier are left out.", "These are the figures of the magnetic order that is given, and can change much with that order."], "caution": "The crystal's structure or ground state is in some doubt; see the notes after the results.", "structure": {"cell": {"a": 7.507}, "sites": [["La", "6b", 0, 0.5, 0.5], ["Ni", "8c", 0.1205, 0.1205, 0.1205], ["Al", "8c", 0.3036, 0.3036, 0.3036]], "relaxed_in": "r²SCAN", "starting_structure": "a calculated one from the Alexandria database"}, "values": {"plasma_frequency_eV": 2.46, "rms_fermi_velocity_1e5_m_per_s": 2.93, "resistivity_times_mean_free_path_1e-16_ohm_m2": 26.2, "spin_polarisation_of_current_percent": 48}, "ground_state": {"method": "r²SCAN", "program": "dft", "energy_above_hull_meV_per_atom": 72, "magnetic_order": "ferromagnetic"}, "notes_on_the_results": {"notes": ["The mean plasma frequency is 2.11 eV for the majority spin and 1.25 eV for the minority spin, which add in squares. In these sums the two spins have 0.45 and 0.07 states per eV and atom, with root-mean-square velocities of 2.71 and 4.13 × 10⁵ m/s. With one relaxation time, the current's spin polarisation is 48%, in favour of the majority spin.", "The remaining notes are on the crystal's structure and ground state.", "DFT often gives a metal weak moments that the real one lacks, so this one's may not be real."]}, "run_times": {"this_property": ["r²SCAN single point with band energies, 7 runs (11 atoms, 8×8×8 k-mesh, spin-polarised): from 20 s (bands at 47 k-points) to 87 s (bands at 320 k-points) on 16 vCPUs (Intel Xeon), summing to 6.7 min.", "BoltzTraP2, band interpolation and Boltzmann transport, 4 runs (11 atoms): from 3 s (12 bands, 20 irreducible k-points) to 6 s (12 bands, 256 irreducible k-points) on 4 vCPUs (AMD EPYC), summing to 16 s.", "Together these used 1.8 vCPU-hours."]}}